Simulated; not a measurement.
{"formula": "GaAlO3", "space_group": "C2/m", "property": "a calculation that gave no result", "of": {"calculation": "a search for hops in a learned potential", "settings": {"ion": "Al", "by": "vacancy"}}, "method": {"name": "a search for hops in a learned potential, for the crystal as relaxed in r²SCAN", "program": "UPET 0.3.1, and the DFT code"}, "notes": ["The remaining notes are on the crystal's structure and ground state.", "The gap in r²SCAN is typically 20 to 30% too narrow, by our tests."], "structure": {"cell": {"a": 12.003, "b": 2.954, "c": 5.724, "beta": 104.26}, "sites": [["Ga", "4i", 0.0915, 0, 0.2969], ["Al", "4i", 0.3399, 0, 0.1816], ["O", "4i", 0.1651, 0, 0.6174], ["O", "4i", 0.1751, 0, 0.0611], ["O", "4i", 0.4988, 0, 0.2409]], "relaxed_in": "r²SCAN", "starting_structure": "an ordered model of a disordered alloy, made by putting other elements into a structure from the Materials Project or the Crystallography Open Database and relaxing it with the learned potential PET-OMat"}, "ground_state": {"method": "r²SCAN", "program": "dft", "energy_above_hull_meV_per_atom": 2, "magnetic_order": "none"}, "notes_on_the_results": {"notes": ["No barrier is given for Al by vacancies, since the search in the learned potential failed to reach the saddle of a hop that may decide the barrier, and a second search, in PET-OMat, gave no sound path either. So DFT had no sound path to calculate. The search ran in the learned potential PET-MAD, in a supercell of 60 atoms that repeats every 8.5 Å, with the crystal's lattice held. The vacancy and its saddles were then relaxed again in a cell of 300 atoms (14.5 Å), whose energies are given. The potential has no notion of charge. The vacancy can rest in several forms. The lowest turned up only along one of the paths, and is on a single site. Another, which is 1.15 eV higher, is split, with one Al between two empty sites that lie 2.95 Å apart (that Al has 4 O at 1.71 to 1.82 Å). Another, which is as low, is on a single site. Energies are counted from the vacancy's lowest form. The vacancy's lowest hops are one from the plain vacancy to the split vacancy, of 1.62 Å, with its saddle at 0.91 eV in the smaller cell; one from the plain vacancy to the split vacancy, in which 2 atoms move together, by 2.99 and 1.62 Å, at 2.76 eV (3.61 in the smaller cell); one from the plain vacancy to the plain vacancy, of 2.99 Å, at 2.76 eV (3.61 in the smaller cell); another from the plain vacancy to the split vacancy, in which 2 atoms move together, by 2.99 and 1.62 Å, at 2.77 eV (3.62 in the smaller cell); one from the split vacancy to the split vacancy, in which 3 atoms move together, by 2.99, 1.62 and 1.62 Å, at 3.61 eV in the smaller cell. A saddle that is given only for the smaller cell couldn't be followed into the larger. Of 29 candidate hops, 11 were followed to a saddle, and 1 of those proved to be several hops in a row. As the potential relaxes them, without DFT, the hops that it followed to a saddle cross the crystal along b at 0.91 eV, which is at best an upper limit. That figure doesn't count as a value. Halfway along, and roughly relaxed by the potential in the smaller cell, one hop whose saddle wasn't reached lies at 4.24 eV. The search broke down there, so that is no result. Its band had its highest image at 6.82 eV when given up, which is no result either. The search was then repeated with PET-OMat as the potential. As the potential relaxes them, without DFT, the hops that it followed to a saddle cross the crystal along b at 2.77 eV, which is at best an upper limit. That figure doesn't count as a value. Halfway along, and roughly relaxed by the potential in the smaller cell, one hop whose saddle wasn't reached lies at 1.44 eV. The search broke down there, so that is no result. Its band had its highest image at 1.72 eV when given up, which is no result either. Every barrier, place, length and energy here, but the perfect crystal's, comes from structures that the learned potential relaxed and DFT didn't. Fixed settings of the search for hops, unless a run says otherwise: BFGS relaxes the defect's forms to 0.015 eV/Å or for 150 steps, whichever comes first. A band starts with 5 to 9 images between its ends, and has springs of 1 eV/Å² and the improved tangent. FIRE moves it to 0.3 eV/Å or for 25 steps, and then, with its top image climbing and looser limits for the others, to 0.04 eV/Å or for 80 steps. A band that passes a resting place is split there. A top image that hasn't settled is then moved on its own, by BFGS. A hop is given up if its ends relax to other places, if over 0.12 eV/Å is left on its top image, or if an atom jumps over 2.2 Å between images. In a larger cell BFGS relaxes each form and saddle to 0.01 eV/Å or for 110 steps, with a saddle kept from moving along its band. Any band still running 120 minutes into the search is stopped, and so is any relaxation at 180 minutes. Within one search, any second potential only recalculates the energies, with no atom moved, and its figures aren't given here.", "In hindsight, the atoms don't move in step in the hops whose moves are 2.99 and 1.62 Å; and 2.99, 1.62 and 1.62 Å, though they're said to move together. At the top of each path, at least one of them has under a third of the fastest one's pace, for the length of its move."]}, "run_times": {"this_calculation": ["The learned potential PET-MAD, relaxations and nudged elastic bands for a vacancy's hops (59 atoms, at least 11 paths, minima and saddles relaxed again with 299 atoms): 41 min on 16 vCPUs (Intel Xeon).", "The learned potential PET-OMat, relaxations and nudged elastic bands for a vacancy's hops (59 atoms, at least 4 paths, minima and saddles relaxed again with 299 atoms): 13 min on 16 vCPUs (Intel Xeon).", "Together these used 14 vCPU-hours."]}}